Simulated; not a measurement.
{"about": "The threshold displacement energy is the least kinetic energy that one atom of a crystal has to be given for a defect to be left behind. It decides which ions and electrons damage the crystal in plasma etching, ion implantation and electron microscopy, and it depends strongly on the direction of the kick.", "case": "F, bonded to 2 Al, in AlF3 (α-AlF₃ structure), kicked in one direction (about 3° off [−1 0 1 0], 78° from pointing at a bonded neighbour)", "series": ["Displacing F, bonded to 2 Al, in AlF3 (α-AlF₃ structure), as the kick's direction (indexed in hexagonal axes) changes", "Displacing an atom X, bonded to 2 A, in crystals AX3 of the α-AlF₃ structure, with the kick's direction fixed (about 3° off [−1 0 1 0], 78° from pointing at a bonded neighbour), as the crystal changes"], "method": "Born–Oppenheimer molecular dynamics in r²SCAN, in VASP (plane waves to 450 eV, the PAW files Al_GW, F_GW_new, the Γ point alone, no spin, and Gaussian smearing of 0.1 eV), in a cell of 176 atoms at the lattice constants of r²SCAN. One atom of the relaxed crystal is given the kick, and our own velocity Verlet integrator moves the atoms on VASP's forces. Friction on the half of the atoms that lie farthest from the kick stands in for the rest of the crystal. A trajectory ends once every atom is back on a site of its own element, though not necessarily its first one, or once the damage has stopped changing. What is left is then relaxed, and counts as damage if an atom is still out of place and the cell lies over 0.5 eV above the perfect one. The kick is raised in strides of 20%, or more while no atom gets far, and the first stride that leaves damage is halved. Where an atom first went over 1.8 bonds and came back, at under two thirds of the threshold, the kicks 9.5% on either side are tried too.", "limits": "The nuclei are classical and start at rest, with no thermal or zero-point motion, which would blur the threshold. The electrons stay in their lowest state without spin, so excited states and doping play no part. The cell as a whole is neutral, though a vacancy and an interstitial in it can take opposite charges. Damage counts as lasting if it's still there at the end, however small the barrier to its healing, so much of it may not survive at room temperature. A stronger kick doesn't always leave more damage, and a narrow window of damage can be missed between the kicks that were tried, or below them.", "tests_of_the_method": "The cell's size, the friction and the rules for ending a trajectory were tested without DFT, on 180 thresholds in eight classical models of Si, diamond, SiC, GaN, CdTe, quartz and MgO, against longer runs in cells of about 4,000 atoms with no friction, and with the damage relaxed in both. Of the thresholds for any damage, 60% were the same and 86% within 20%, but 8% differed by over a factor of 1.5, and those for a vacancy and an interstitial did about as well. In the same models a search in steps of 9.5% found a lower window of damage in a tenth of the cases, a median 30% lower. The PAW files' errors at short range are from two free atoms' energy in r²SCAN, in VASP at 400 eV, less that with all electrons, in PySCF. Of 24 relaxed vacancy–interstitial pairs that were drawn at random (in Al2O3, AlN, GaAs, Ge, MgO, Si3N4, SiC, SiGe, SiO2), and run for 0.5 ps at about 250 K, 24 lasted. ", "lab_check": "In crystals of this sort these thresholds haven't been checked against measurements. In oxides, the same method's least thresholds for O came out 60% and 72% under two measured ones.", "crystal_in_r²SCAN": {"name": "AlF3 (α-AlF₃ structure)", "axes_in_which_directions_are_indexed_Å": {"a": [4.844, 0.0, 0.0], "b": [-2.422, 4.195, 0.0], "c": [0.0, 0.0, 12.475]}, "volume_per_atom_Å³": 10.56, "masses_Da": {"Al": 26.98, "F": 19.0}, "shortest_distance_between_the_supercell's_images_Å": 12.9, "the_struck_atom's_bonds_Å": {"Al": [1.8, 1.8]}, "the_struck_atom's_Bader_charge": -0.86, "mean_Bader_charges": {"Al": 2.58, "F": -0.86}}, "direction": {"name": "about 3° off [−1 0 1 0], 78° from pointing at a bonded neighbour", "unit_vector": [-0.846, -0.532, -0.036], "atoms_near_its_line": [{"element": "Al", "ahead_Å": 0.4, "aside_Å": 1.75}, {"element": "Al", "ahead_Å": 3.12, "aside_Å": 1.75}, {"element": "F", "ahead_Å": 3.41, "aside_Å": 0.18}, {"element": "Al", "ahead_Å": 4.5, "aside_Å": 1.45}]}, "threshold_displacement_energy_in_r²SCAN": {"for_any_lasting_damage": {"eV": 19.7, "between_eV": [18.8, 20.6]}, "for_a_vacancy_and_an_interstitial": {"eV": 19.7, "between_eV": [18.8, 20.6]}, "about": "Each is the middle of the two kicks that it lies between. The second needs an empty site: one that is left over when as many sites as possible are each given an atom of their own, within 0.8 of their shortest bond, or 0.65 for an atom of another element that has a nearer site. In this open network, an atom with up to four neighbours also fills its first site while it keeps half of them, and has no bond to its own element. And a left-over site with up to four neighbours counts as empty only if the changes in all the atoms' coordination numbers, taken without sign and with 2 more for each bond between anions, add up to more than its own number of neighbours. Otherwise the network is taken to have only switched bonds. The second is usually sought up to three times the first, or 153 eV. The first also counts switched bonds and swapped atoms, if they cost over 0.5 eV. Either counts damage among any of the crystal's elements, and not only the struck one."}, "kicks_tried_in_r²SCAN": [{"kick_eV": 11.9, "outcome": "no damage: the crystal healed", "farthest_move_of_the_struck_atom_Å": 2.05, "most_kinetic_energy_of_another_atom_eV": 3.2, "fs": 123, "steps": 59, "drift_in_energy_as_percent_of_the_kick": 1.9}, {"kick_eV": 14.3, "outcome": "no damage: the crystal healed", "farthest_move_of_the_struck_atom_Å": 2.16, "most_kinetic_energy_of_another_atom_eV": 4.9, "fs": 123, "steps": 60, "drift_in_energy_as_percent_of_the_kick": 1.8}, {"kick_eV": 17.2, "outcome": "no damage: the crystal healed", "farthest_move_of_the_struck_atom_Å": 2.61, "most_kinetic_energy_of_another_atom_eV": 7.1, "fs": 226, "steps": 90, "drift_in_energy_as_percent_of_the_kick": 2.3}, {"kick_eV": 18.8, "outcome": "no damage: the crystal healed", "farthest_move_of_the_struck_atom_Å": 2.98, "most_kinetic_energy_of_another_atom_eV": 8.2, "fs": 303, "steps": 114, "drift_in_energy_as_percent_of_the_kick": -0.4}, {"kick_eV": 20.6, "outcome": "damage (empty sites: 1 F; atoms between sites or sharing one: 1 F)", "farthest_move_of_the_struck_atom_Å": 3.58, "most_kinetic_energy_of_another_atom_eV": 9.6, "stored_energy_eV": 5.49, "fs": 410, "steps": 141, "drift_in_energy_as_percent_of_the_kick": -0.8}], "course_of_the_weakest_damaging_kick_in_r²SCAN": {"kick_eV": 20.6, "columns": ["fs", "the struck atom's distance from its site, Å", "its kinetic energy, eV", "the cell's potential energy, eV"], "rows": [[3.11, 0.45, 19.82, 0.79], [4.67, 0.67, 19.01, 1.6], [6.25, 0.88, 17.98, 2.6], [9.51, 1.31, 15.49, 4.9], [13.91, 1.82, 11.04, 8.55], [20.28, 2.29, 1.69, 12.07], [29.85, 2.35, 0.4, 10.52], [44.76, 2.21, 0.08, 12.45], [67.89, 2.22, 1.06, 13.99], [103.04, 3.34, 0.4, 12.91], [152.35, 2.81, 0.12, 12.24], [226.94, 3.46, 0.07, 10.23], [340.92, 3.32, 0.13, 9.31]], "highest_potential_energy": {"eV": 14.33, "as_percent_of_the_kick": 70, "fs": 77.7, "the_struck_atom's_distance_from_its_site_Å": 2.47}, "most_kinetic_energy_of_another_atom": {"element": "F", "eV": 9.65, "fs": 25.3}, "closest_approaches_Å": {"Al–Al": 2.99, "Al–F": 1.47, "F–F": 1.4}, "error_of_the_PAW_files_for_two_free_atoms_that_close_as_percent_of_the_kick": {"Al–F": 0.3, "F–F": 0.3}}, "what_it_leaves_in_r²SCAN": {"kick_eV": 20.6, "the_struck_atom_ends": "on another site of its own element, 3.4 Å from its start", "empty_sites": [{"element": "F", "from_the_struck_atom's_site_Å": 0.0}], "atoms_out_of_place": 1, "those_atoms": [{"atom": "another F (number 163)", "moved_Å": 1.43, "nearest_site": "F", "from_that_site_Å": 1.43, "from_the_nearest_empty_site_or_its_periodic_image_Å": 6.56, "neighbours_Å": [["Al", 1.83], ["Al", 1.88]]}], "atoms_that_took_a_like_atom's_site": 2, "stored_energy_eV": 5.49, "stored_as_percent_of_the_kick": 27}, "energies_by_method": {"about": "Single points in VASP, without spin, on the r²SCAN structures from the kick of 20.6 eV, each less the perfect cell's energy in the same method. They show how far the methods agree on the energies behind the threshold, and aren't thresholds themselves.", "potential_energy_of_its_highest_frame": {"r²SCAN": {"eV": 14.32}, "PBEsol": {"eV": 13.64, "percent_over_r²SCAN": -4.8}, "RPBE": {"eV": 14.01, "percent_over_r²SCAN": -2.2}, "HSE06": {"eV": 14.38, "percent_over_r²SCAN": 0.4}, "with_other_settings": {"r²SCAN on four k-points": {"eV": 14.32, "percent_over_r²SCAN": 0.0}, "r²SCAN at 900 eV, with the PAW files Al_GW, F_h_GW": {"eV": 14.34, "percent_over_r²SCAN": 0.1}}, "the_methods_agree_on_its_sign": true}, "energy_stored_in_the_relaxed_damage": {"r²SCAN": {"eV": 5.49}, "PBEsol": {"eV": 5.23, "percent_over_r²SCAN": -4.8}, "RPBE": {"eV": 5.56, "percent_over_r²SCAN": 1.3}, "HSE06": {"eV": 5.51, "percent_over_r²SCAN": 0.3}, "with_other_settings": {"r²SCAN on four k-points": {"eV": 5.5, "percent_over_r²SCAN": 0.0}, "r²SCAN at 900 eV, with the PAW files Al_GW, F_h_GW": {"eV": 5.51, "percent_over_r²SCAN": 0.3}}, "the_methods_agree_on_its_sign": true}, "spin": "In r²SCAN, a start from parallel moments on the atoms around the damage finds no lower state with spin."}, "projectiles_from_r²SCAN's_threshold_for_any_damage": {"about": "The least energy with which each could hand a free atom of this element 19.7 eV, in one head-on collision. These aren't a real ion's thresholds: it loses energy on its way in and pushes on several atoms at once, but in a compound can hand on more by way of another element's atom.", "ions_eV": {"H": 103.0, "He": 34.3, "B": 21.3, "F": 19.7, "Ar": 22.5, "As": 30.5, "Xe": 44.6}, "electron_keV": 149.0}, "structures": {"about": "Lengths are in Å, positions are Cartesian, and atoms are counted from 0.", "primitive_cell": {"symbols": ["Al", "Al", "F", "F", "F", "F", "F", "F"], "cell": [[2.422, 1.3984, 4.1584], [-2.422, 1.3984, 4.1584], [0.0, -2.7967, 4.1584]], "positions": [[0.0, 0.0, 6.2376], [0.0, 0.0, 0.0], [-0.4481, -1.3984, 5.198], [1.435, 0.3111, 5.198], [-0.987, 1.0872, 5.198], [0.4481, 1.3984, 7.2772], [-1.435, -0.3111, 7.2772], [0.987, -1.0872, 7.2772]]}, "struck_atom_of_the_primitive_cell": 2, "supercell_in_primitive_vectors": [[0, 3, -2], [-2, 0, 3], [2, 1, 0]], "struck_atom_of_the_supercell": {"number": 2, "starts_at": [-5.292, -4.195, 9.356]}, "supercell_after_the_kick_of_20.6_eV": {"symbols": ["Al", "Al", "F", "F", "F", "F", "F", "F", "Al", "Al", "F", "F", "F", "F", "F", "F", "Al", "Al", "F", "F", "F", "F", "F", "F", "Al", "Al", "F", "F", "F", "F", "F", "F", "Al", "Al", "F", "F", "F", "F", "F", "F", "Al", "Al", "F", "F", "F", "F", "F", "F", "Al", "Al", "F", "F", "F", "F", "F", "F", "Al", "Al", "F", "F", "F", "F", "F", "F", "Al", "Al", "F", "F", "F", "F", "F", "F", "Al", "Al", "F", "F", "F", "F", "F", "F", "Al", "Al", "F", "F", "F", "F", "F", "F", "Al", "Al", "F", "F", "F", "F", "F", "F", "Al", "Al", "F", "F", "F", "F", "F", "F", "Al", "Al", "F", "F", "F", "F", "F", "F", "Al", "Al", "F", "F", "F", "F", "F", "F", "Al", "Al", "F", "F", "F", "F", "F", "F", "Al", "Al", "F", "F", "F", "F", "F", "F", "Al", "Al", "F", "F", "F", "F", "F", "F", "Al", "Al", "F", "F", "F", "F", "F", "F", "Al", "Al", "F", "F", "F", "F", "F", "F", "Al", "Al", "F", "F", "F", "F", "F", "F", "Al", "Al", "F", "F", "F", "F", "F", "F"], "cell": [[-7.2661, 9.7886, 4.1584], [-4.8441, -11.1869, 4.1584], [2.422, 4.1951, 12.4751]], "positions": [[-4.76, -2.57, 10.56], [-4.86, -2.8, 4.16], [-8.2, -5.87, 9.36], [-3.47, -2.53, 9.36], [-5.78, -1.81, 9.36], [-4.28, -1.28, 11.55], [-6.22, -3.13, 11.37], [-3.89, -3.88, 11.38], [-4.85, -5.61, 14.55], [-4.75, -5.81, 8.15], [-5.32, -6.99, 13.49], [-3.42, -5.3, 13.49], [-5.81, -4.48, 13.5], [-4.4, -4.22, 15.59], [-6.29, -5.9, 15.58], [-3.86, -6.72, 15.55], [-7.27, -1.39, 14.57], [-7.26, -1.4, 8.31], [-7.67, -2.78, 13.49], [-5.85, -1.06, 13.5], [-8.27, -0.3, 13.54], [-6.8, 0.02, 15.57], [-8.7, -1.73, 15.58], [-6.27, -2.47, 15.6], [-9.69, 2.81, 14.54], [-9.65, 2.8, 8.3], [-10.17, 1.43, 13.47], [-8.28, 3.15, 13.49], [-10.72, 3.93, 13.51], [-9.27, 4.22, 15.57], [-11.09, 2.48, 15.61], [-8.66, 1.75, 15.51], [-9.67, -0.04, 18.68], [-9.69, -0.01, 12.48], [-10.19, -1.41, 17.64], [-8.37, 0.38, 17.5], [-10.76, 1.05, 17.73], [-9.21, 1.36, 19.72], [-11.01, -0.41, 19.85], [-8.43, -1.06, 19.38], [0.0, -0.02, 6.23], [0.01, -0.07, -0.04], [-0.45, -1.41, 5.18], [1.44, 0.31, 5.2], [-0.98, 1.07, 5.19], [0.45, 1.39, 7.27], [-1.44, -0.32, 7.29], [0.98, -1.11, 7.26], [-2.44, 1.42, 10.39], [-2.41, 1.39, 4.15], [-2.92, -0.03, 9.39], [-1.06, 1.72, 9.28], [-3.46, 2.47, 9.38], [-1.97, 2.83, 11.41], [-3.83, 1.14, 11.52], [-1.39, 0.36, 11.35], [-2.47, -1.4, 14.56], [-2.43, -1.39, 8.32], [-2.98, -2.82, 13.52], [-1.29, -1.08, 13.31], [-3.53, -0.23, 13.67], [-1.98, 0.0, 15.6], [-3.84, -1.74, 15.65], [-1.36, -2.44, 15.52], [-2.4, -4.31, 18.62], [-2.43, -4.19, 12.49], [-2.9, -5.67, 17.62], [-1.01, -3.94, 17.57], [-3.4, -3.16, 17.68], [-1.85, -2.93, 19.66], [-3.81, -4.54, 19.73], [-1.41, -5.35, 19.69], [-4.85, 5.6, 10.39], [-5.0, 5.46, 4.25], [-5.29, 4.21, 9.37], [-3.39, 5.92, 9.38], [-5.82, 6.69, 9.35], [-4.4, 6.99, 11.43], [-6.29, 5.3, 11.43], [-3.87, 4.51, 11.44], [-4.84, 2.86, 14.58], [-4.87, 2.81, 8.31], [-5.38, 1.48, 13.55], [-3.42, 3.11, 13.52], [-5.84, 3.94, 13.54], [-4.38, 4.23, 15.6], [-6.26, 2.53, 15.63], [-3.86, 1.74, 15.6], [-4.88, -0.02, 18.75], [-4.86, 0.11, 12.57], [-5.26, -1.44, 17.72], [-3.45, 0.32, 17.68], [-5.88, 1.05, 17.7], [-4.38, 1.4, 19.76], [-6.19, -0.37, 19.84], [-3.76, -1.05, 19.8], [-4.86, -2.77, 22.86], [-4.85, -2.83, 16.65], [-5.21, -4.17, 21.8], [-3.35, -2.34, 21.85], [-7.78, -2.98, 22.02], [-4.36, -1.38, 23.91], [-6.2, -3.11, 24.0], [-3.8, -3.85, 23.84], [-7.28, 6.99, 14.57], [-7.25, 6.99, 8.29], [-7.74, 5.61, 13.51], [-5.85, 7.3, 13.52], [-8.29, 8.07, 13.54], [-6.84, 8.37, 15.63], [-8.74, 6.68, 15.59], [-6.3, 5.9, 15.61], [-7.26, 4.2, 18.71], [-7.26, 4.22, 12.47], [-7.71, 2.82, 17.66], [-5.83, 4.53, 17.67], [-8.27, 5.3, 17.68], [-6.8, 5.58, 19.74], [-8.7, 3.85, 19.73], [-6.27, 3.11, 19.75], [-7.24, 1.4, 22.87], [-7.27, 1.42, 16.61], [-7.58, 0.02, 21.84], [-5.78, 1.74, 21.86], [-8.24, 2.47, 21.81], [-6.79, 2.79, 23.93], [-8.69, 1.1, 23.9], [-6.25, 0.33, 23.93], [-0.01, 2.79, 14.54], [-0.01, 2.79, 8.3], [-0.54, 1.45, 13.47], [1.43, 3.07, 13.48], [-0.99, 3.91, 13.52], [0.45, 4.18, 15.59], [-1.43, 2.48, 15.61], [1.0, 1.71, 15.57], [0.01, 0.0, 18.69], [-0.06, -0.02, 12.51], [-0.48, -1.43, 17.71], [1.43, 0.32, 17.66], [-1.02, 1.06, 17.7], [0.42, 1.39, 19.77], [-1.43, -0.32, 19.82], [0.99, -1.08, 19.74], [-2.42, 6.99, 14.56], [-2.41, 6.98, 8.33], [-2.88, 5.59, 13.51], [-0.99, 7.27, 13.5], [-3.42, 8.06, 13.49], [-1.96, 8.36, 15.58], [-3.87, 6.68, 15.57], [-1.43, 5.9, 15.59], [-2.42, 4.21, 18.71], [-2.42, 4.2, 12.47], [-2.86, 2.8, 17.68], [-0.98, 4.53, 17.69], [-3.41, 5.28, 17.68], [-1.97, 5.59, 19.76], [-3.84, 3.87, 19.77], [-1.44, 3.1, 19.76], [-4.74, 8.47, 18.59], [-4.85, 8.38, 12.48], [-5.27, 7.03, 17.65], [-4.39, 9.64, 17.23], [-6.37, 9.29, 18.04], [-4.34, 9.8, 19.75], [-6.13, 8.02, 19.9], [-3.88, 7.29, 19.81], [-4.83, 5.59, 22.89], [-4.84, 5.63, 16.65], [-5.23, 4.17, 21.86], [-3.41, 5.91, 21.86], [-5.88, 6.63, 21.91], [-4.39, 7.0, 23.94], [-6.25, 5.26, 23.94], [-3.82, 4.51, 23.92]]}}, "run_times": ["r²SCAN relaxation of the crystal's own cell in VASP (8 atoms): 369 s on 16 vCPUs (Intel Xeon).", "r²SCAN relaxation in VASP (176 atoms): 437 s on 32 vCPUs (Intel Xeon).", "a leg of a r²SCAN trajectory in VASP, 9 runs (176 atoms): 853 to 3,703 s each on 32 vCPUs (AMD EPYC, Intel Xeon).", "r²SCAN relaxation after a trajectory, in VASP (176 atoms): 971 s on 32 vCPUs (Intel Xeon).", "single points in VASP (r²SCAN, PBEsol, RPBE), 3 runs (176 atoms): 201 to 280 s each on 32 vCPUs (AMD EPYC, Intel Xeon).", "single point in VASP (r²SCAN), 7 runs (176 atoms): 226 to 675 s each on 32 vCPUs (AMD EPYC, Intel Xeon).", "single points in VASP (r²SCAN, HSE06), 3 runs (176 atoms): 1,188 to 1,565 s each on 32 vCPUs (AMD EPYC, Intel Xeon).", "r²SCAN single point in VASP, with Bader's charges by critic2 (176 atoms): 209 s on 32 vCPUs (AMD EPYC)."]}